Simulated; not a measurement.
{"formula": "Be", "space_group": "P6_3/mmc", "property": "the elastic constants, and the bulk, shear and Young's moduli", "method": {"name": "small strains, starting from the crystal as relaxed in vdW-DF3-opt2", "program": "VASP 6.6.1", "run_in": "vdW-DF3-opt2", "as_run": ["VASP strained the relaxed crystal, in vdW-DF3-opt2."], "in_general": "The cell is strained slightly along each independent direction, its atoms are relaxed, and the elastic constants are read from the stresses, in the ground state's own method and magnetic order. The moduli are Hill's means for a dense polycrystal at 0 K. They say how a perfect crystal gives at first, and nothing of when it yields or breaks. Our DFT code, VASP or ABINIT gives the forces and stresses, and our own scripts fit the constants to them. Outside our DFT code they also relax the atoms, and they correct VASP's stress for its cutoff."}, "notes": ["VASP strained the relaxed crystal, in vdW-DF3-opt2."], "structure": {"cell": {"a": 2.257, "c": 3.546}, "sites": [["Be", "2c", "1/3", "2/3", 0.25]], "relaxed_in": "vdW-DF3-opt2", "starting_structure": "a measured one from the Crystallography Open Database"}, "values": {"bulk_modulus_in_GPa": 123, "shear_modulus_in_GPa": 158, "Young's_modulus_in_GPa": 332}, "notes_on_the_results": {"notes": ["Elastic constants in GPa (atoms relaxed under strains of about 2%, x along a and y in the plane of a and b): C₁₁ = 310, C₁₂ = 25.5, C₁₃ = 13.7, C₃₃ = 385, C₄₄ = 167.", "A polycrystal, by Hill's mean: bulk modulus 123 GPa, shear modulus 158 GPa, Young's modulus 332 GPa, Poisson's ratio 0.05."]}, "run_times": {"this_calculation": ["The learned potential PET-OMat, finite-difference Hessian to precondition DFT's relaxation, 4 runs (2 atoms): 1 to 8 s each on 4 vCPUs (Intel Xeon), summing to 17 s.", "VASP, vdW-DF3-opt2 relaxation in a fixed cell for the elastic constants, 4 runs (2 atoms, 29,808 k-points): from 19 s (1 step) to 5.2 min (3 steps) on 16 vCPUs (AMD EPYC), summing to 9.1 min.", "Together these used 2.4 vCPU-hours."]}}